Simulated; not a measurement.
{"formula": "MgMnWO6", "space_group": "P4_2nm", "property": "orbital make-up of the electronic states", "method": {"name": "r²SCAN+U (U = 1.7 eV on Mn and 3 eV on W), with Löwdin's projections of the states", "program": "our DFT code", "known_error": "In our tests on eleven compounds of Cr to Ni, VASP's U, which acts on other orbitals than our DFT code's, gave the d states 1 to 9 points more of the valence edge, in one made the lowest empty state another band's, and moved the d states' centre up by up to 0.4 eV and the anion's p down by up to 0.6 in the five where those were compared, while another choice of orbitals often changes a share by 10 to 60% of itself."}, "notes": ["Our DFT code projects the states on free atoms' orbitals, made orthogonal by Löwdin's method, and our own script averages over energy, so counts and shares are approximate.", "A shell's centre is the mean energy of the middle 80% of its filled states, over all its element's atoms, and its marks are the means around their 10% and 90% points. Its count includes its share of the bonds, so a formally empty shell has one too.", "What a shell has below the lowest energy that is counted, as in the 2s bands of N, O and F, is left out, so its count can be short.", "Energies are from the valence-band top, and states are counted down to −12 eV. A shell may have gaps between its marks, so its centre is a mean and needn't be a level. Weight in a distant band can pull a mark far out, and the centre too.", "The U lowers the filled states of the shell that it acts on and raises the empty ones, so these figures depend on its size.", "The shares of the highest filled and the lowest empty state are means over any states that are degenerate with them. Those within 0.3 eV can differ, since a flatter band nearby can outweigh that state.", "The rest of the states lies in shells that aren't named, such as most elements' outer s, or in no orbital, as between the atoms. Most metals' empty p shells aren't projected on, so their neighbours' counts and shares take in part of that weight.", "These states are calculated without spin–orbit coupling, which would split W 5d.", "The remaining notes are on the crystal's structure and ground state.", "In our tests on oxides, the gap in r²SCAN with a U missed measured ones by 0.5 eV on average, and was about as often too wide as too narrow.", "r²SCAN+U can choose the wrong magnetic order, or give one to a crystal that really has none."], "structure": {"cell": {"a": 4.582, "c": 8.852}, "sites": [["Mg", "2a", 0, 0, 0], ["Mn", "2a", 0, 0, 0.3293], ["W", "2a", 0, 0, 0.667], ["O", "4c", 0.1848, 0.1848, 0.4954], ["O", "4c", 0.2024, 0.2024, 0.1739], ["O", "4c", 0.2072, 0.2072, 0.8169]], "relaxed_in": "r²SCAN+U (U = 1.7 eV on Mn and 3 eV on W)", "starting_structure": "a calculated one from the Alexandria database"}, "values": {"filled_shells": {"Mn 3d": {"electrons_per_atom": 4.7, "centre_eV": -4.34, "lower_mark_eV": -6.2, "upper_mark_eV": -1.7}, "W 5d": {"electrons_per_atom": 2.9, "centre_eV": -4.8, "lower_mark_eV": -6.3, "upper_mark_eV": -2.5}, "O 2p": {"electrons_per_atom": 5.0, "centre_eV": -3.06, "lower_mark_eV": -5.9, "upper_mark_eV": -0.9}}, "shares_within_0.3_eV_of_the_valence_band_top_percent": {"O 2p": 98, "Mn 3d": 1, "the rest": 1}, "shares_within_0.3_eV_of_the_conduction_band_bottom_percent": {"Mn 3d": 44, "O 2p": 30, "W 5d": 19, "the rest": 6}, "shares_of_the_highest_filled_state_percent": {"O 2p": 99, "Mn 3d": 1}, "shares_of_the_lowest_empty_state_percent": {"Mn 3d": 44, "O 2p": 29, "W 5d": 21, "the rest": 6}}, "ground_state": {"method": "r²SCAN+U", "program": "our DFT code", "energy_above_hull_meV_per_atom": 61, "magnetic_order": "antiferromagnetic"}, "run_times": {"this_property": ["Our DFT code, r²SCAN+U single point with density of states (36 atoms, 4×4×4 k-mesh, 9×9×9 k-mesh for the density of states, spin-polarised): 3.1 min on 16 vCPUs (AMD EPYC)."]}}